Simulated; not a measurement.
{"material": "amorphous Ta₈₆Bi₁₄ oxide", "family": "optical oxide films and glasses", "design": {"base": "Ta", "second": "Bi", "second_percent": 14, "third": null, "third_percent": 0, "fourth": null, "fourth_percent": 0}, "nominal_atomic_percent": {"Bi": 4.17, "O": 70.24, "Ta": 25.6}, "method": "One cell of this glass, which learned potentials quenched from the melt and DFT then relaxed. One cell's values scatter about the glass's. Springs kept the hot anions from pairing. So fast a quench leaves more disorder than a real glass has, and the composition may really crystallise or unmix. VASP then calculated the cells in r²SCAN+rVV10 at one k-point, without spin. A cell counts as relaxed if no force is over 0.15 eV/Å. A learned potential proposes how the ions follow a strain or a field, and directions in which it slides are pinned. That can leave one cell's modulus a fifth too high. The moduli are Voigt's averages, an upper bound. Neighbours are counted within 1.32 times the cation's usual distance to its three nearest anions, and their means are over the cations. The mean bond length averages each kind of bond's median. The formation energy is from the elements' crystals and molecules, whose runs had their own cutoff and k-meshes, with no correction. The electrons' responses are plain r²SCAN's. The spectrum is of independent electrons on a finer mesh, with the empty bands raised by HSE06's shift. Tauc's line is fitted where α is 30,000 to 200,000 per cm, and no gap is given where it ends well below the cells' lowest transitions. The index is at 633 nm, from ε∞ in a finite field, with that spectrum's dispersion.", "check_against_measurements": {"summary": "Against measurements on dense films and bulk glasses of oxides and oxynitrides, this method's mean error, and its root-mean-square error in a change, were: density 1% low and 5% (45 cases); Young's modulus 18% low and 21% (29 cases); index 1% high and 3% (34 cases); dielectric constant κ 3% low and 37% (76 cases); Tauc gap 13% low and 23% (31 cases, and 1 with no value). Over amorphous materials of all sorts, they were 1% high and 2% for 50 bond lengths, and 1% high and 13% for 53 coordination numbers. No formation energy or thermal conductivity was compared.", "properties": {"density": {"bar": "met", "least_change_taken_as_resolved": "12%"}, "Young's modulus": {"bar": "missed, with an error in a change of 21% (23% among films), against a bar of 11% and 64% for predicting no change", "least_change_taken_as_resolved": "26%"}, "refractive index": {"bar": "missed, with an error in a change of 4.1% among films, against a bar of 3.5% and 19% for predicting no change", "least_change_taken_as_resolved": "7%"}, "dielectric constant κ": {"bar": "missed, with an error in a change of 37% (45% among films), against a bar of 15% and 90% for predicting no change", "least_change_taken_as_resolved": "57%"}, "Tauc gap": {"bar": "missed, with an error in a change of 23%, against a bar of 9% and 39% for predicting no change", "least_change_taken_as_resolved": "26%"}, "mean bond length": {"bar": "missed, with an error in a change of 2.7% among films, against a bar of 2% and 22% for predicting no change", "least_change_taken_as_resolved": "4%"}, "mean coordination number": {"bar": "missed, with an error in a change of 13% (15% among films), against a bar of 10% and 69% for predicting no change", "least_change_taken_as_resolved": "17%"}}}, "atoms_in_the_cell": {"Bi": 5, "O": 70, "Ta": 25}, "density_g_per_cm3": 7.771, "youngs_modulus_gpa": 75.811, "mean_coordination": 5.733, "mean_bond_length_angstrom": 2.031, "formation_energy_ev_per_atom": -2.833, "static_dielectric_constant": 20.248, "refractive_index": 2.164, "tauc_gap_ev": 4.388, "bulk_modulus_gpa": 38.765, "shear_modulus_gpa": 32.286, "electronic_dielectric_constant": 4.474, "hse06_gap_between_levels_at_gamma_ev": 4.197, "failures": [], "structure_from_the_learned_potential": {"cubic_cell_side_angstrom": 11.351, "positions_angstrom": {"Bi": [[0.75, 1.728, 6.922], [9.634, 3.92, 2.093], [8.027, 5.666, 9.496], [8.034, 0.127, 0.376], [4.252, 0.421, 7.409]], "O": [[7.82, 9.973, 10.049], [3.068, 8.684, 11.249], [8.412, 9.254, 7.425], [3.625, 1.241, 2.997], [9.958, 3.259, 0.146], [2.543, 0.196, 5.682], [2.036, 8.639, 5.05], [4.419, 5.446, 1.453], [3.91, 2.392, 0.19], [4.337, 11.076, 0.79], [2.413, 10.229, 3.041], [7.436, 5.941, 0.307], [1.652, 2.432, 4.246], [11.341, 8.273, 2.997], [9.757, 4.586, 6.666], [0.225, 3.348, 8.244], [10.954, 9.485, 5.945], [10.626, 3.717, 4.198], [9.822, 1.614, 5.458], [6.816, 6.585, 6.036], [1.05, 4.49, 6.143], [5.802, 9.482, 6.469], [2.992, 4.749, 3.654], [6.893, 1.416, 10.482], [5.204, 3.93, 4.965], [8.015, 11.11, 4.63], [6.512, 0.754, 1.859], [10.716, 6.961, 0.98], [7.657, 2.937, 6.797], [8.388, 4.954, 4.398], [10.026, 4.631, 9.401], [8.016, 8.699, 0.983], [0.817, 6.252, 4.062], [2.769, 7.503, 2.444], [8.719, 7.092, 2.698], [4.608, 5.569, 7.245], [9.847, 6.8, 8.267], [6.309, 6.105, 3.174], [5.319, 7.926, 1.264], [6.905, 3.917, 9.308], [0.439, 4.66, 2.195], [4.427, 7.645, 4.995], [10.605, 9.589, 0.202], [9.521, 7.502, 5.36], [0.19, 0.21, 3.912], [6.328, 7.792, 8.331], [7.124, 8.561, 4.139], [9.001, 2.09, 8.864], [5.392, 2.291, 7.499], [10.927, 9.394, 8.78], [2.596, 1.871, 7.948], [3.895, 0.738, 9.633], [1.952, 6.215, 0.491], [0.255, 7.027, 6.628], [4.916, 9.94, 3.633], [1.155, 2.484, 10.506], [5.532, 0.715, 5.278], [5.014, 9.806, 9.435], [9.458, 1.736, 2.52], [6.713, 0.196, 8.028], [11.333, 0.78, 8.698], [10.213, 0.779, 10.862], [5.435, 3.207, 2.376], [4.282, 6.468, 10.174], [3.572, 7.726, 7.842], [1.466, 5.849, 8.63], [7.551, 2.551, 4.367], [3.442, 4.094, 9.305], [1.739, 10.8, 10.437], [9.541, 10.216, 2.704]], "Ta": [[4.833, 1.495, 1.624], [3.402, 8.733, 3.734], [9.039, 3.407, 5.388], [1.171, 4.262, 4.321], [0.292, 7.974, 4.965], [11.149, 5.287, 7.793], [9.657, 0.483, 3.852], [3.352, 5.942, 8.617], [2.083, 0.528, 3.964], [11.278, 10.738, 10.084], [7.126, 2.128, 8.755], [2.903, 2.438, 9.896], [10.073, 8.479, 7.367], [7.02, 7.162, 1.593], [3.667, 10.357, 10.626], [0.849, 6.512, 1.991], [10.578, 2.613, 9.866], [7.974, 6.799, 4.591], [6.388, 10.164, 4.793], [4.827, 4.746, 3.176], [6.818, 9.696, 8.564], [9.836, 8.67, 1.672], [5.174, 7.39, 6.786], [6.146, 2.478, 5.617], [3.727, 6.978, 0.536]]}}, "structure_relaxed_by_dft": {"cubic_cell_side_angstrom": 11.264, "positions_angstrom": {"Bi": [[0.733, 1.598, 6.817], [9.508, 3.847, 2.097], [7.944, 5.799, 9.49], [8.05, 0.186, 0.449], [4.254, 0.352, 7.391]], "O": [[7.805, 9.877, 10.025], [3.036, 8.638, 11.18], [8.416, 9.267, 7.372], [3.766, 1.243, 2.974], [9.644, 3.252, 0.084], [2.659, 0.085, 5.589], [2.113, 8.48, 4.775], [4.402, 5.443, 1.411], [3.812, 2.328, 0.237], [4.526, 10.942, 0.773], [2.51, 10.12, 2.859], [6.955, 6.359, 0.284], [1.753, 2.364, 4.211], [11.177, 8.165, 2.898], [9.622, 4.678, 6.549], [0.077, 3.253, 8.025], [10.948, 9.454, 5.82], [10.57, 3.566, 4.18], [9.775, 1.559, 5.517], [6.819, 6.476, 5.977], [1.065, 4.466, 6.073], [5.826, 9.363, 6.455], [2.953, 4.742, 3.569], [6.7, 1.514, 10.57], [5.083, 3.83, 4.89], [8.063, 10.95, 4.674], [6.596, 0.714, 2.017], [10.493, 6.86, 0.891], [7.593, 2.945, 6.802], [8.413, 4.874, 4.256], [9.996, 4.628, 9.315], [7.754, 8.901, 1.186], [0.644, 6.13, 3.973], [2.479, 7.361, 2.343], [8.562, 7.012, 2.575], [4.639, 5.495, 7.171], [9.751, 6.789, 8.173], [6.245, 6.022, 3.22], [4.857, 7.998, 1.833], [6.847, 4.006, 9.261], [0.407, 4.506, 2.126], [4.462, 7.599, 4.881], [10.42, 9.48, 0.154], [9.461, 7.497, 5.279], [0.298, 0.191, 3.892], [6.382, 7.653, 8.285], [7.035, 8.444, 3.991], [8.839, 2.01, 8.877], [5.315, 2.295, 7.501], [10.971, 9.315, 8.69], [2.553, 1.801, 7.925], [3.948, 0.744, 9.583], [1.817, 6.057, 0.362], [0.29, 7.008, 6.559], [4.926, 9.992, 3.64], [1.091, 2.587, 10.392], [5.583, 0.666, 5.334], [4.985, 9.664, 9.336], [9.419, 1.656, 2.505], [6.617, 0.211, 8.081], [11.186, 0.755, 8.632], [10.223, 0.801, 10.856], [5.536, 3.228, 2.241], [4.187, 6.471, 10.103], [3.564, 7.657, 7.709], [1.473, 5.741, 8.543], [7.502, 2.519, 4.366], [3.497, 4.036, 9.237], [1.768, 10.824, 10.444], [9.534, 10.142, 2.694]], "Ta": [[4.949, 1.477, 1.58], [3.561, 8.621, 3.447], [8.985, 3.346, 5.382], [1.182, 4.18, 4.259], [0.367, 7.917, 4.853], [11.053, 5.248, 7.693], [9.68, 0.434, 3.861], [3.354, 5.875, 8.534], [2.21, 0.476, 3.887], [11.229, 10.663, 10.036], [6.976, 2.177, 8.809], [2.866, 2.418, 9.83], [10.075, 8.459, 7.268], [6.732, 7.372, 1.766], [3.702, 10.291, 10.56], [0.716, 6.393, 1.919], [10.454, 2.621, 9.772], [7.96, 6.694, 4.532], [6.404, 10.076, 4.781], [4.814, 4.684, 3.122], [6.829, 9.596, 8.528], [9.662, 8.574, 1.639], [5.169, 7.311, 6.687], [6.093, 2.465, 5.634], [3.501, 6.883, 0.568]]}}, "run_times": ["melt and quench on the learned potential PET-MAD-S 1.6 (with VASP's single points, to correct its pressure), 6 runs (100 to 101 atoms): 5,908 to 10,156 s each on 4 vCPUs (AMD EPYC).", "r²SCAN+rVV10 relaxation in VASP, 6 runs (100 to 101 atoms): 653 to 2,848 s each on 16 vCPUs (AMD EPYC, Intel Xeon).", "r²SCAN response to a field in VASP, 4 runs (100 to 101 atoms): 1,616 to 7,521 s each on 16 vCPUs (AMD EPYC, Intel Xeon).", "r²SCAN response to a field in VASP (again, by damped steps, as the Born charges had missed their sum rule), 4 runs (100 to 101 atoms): 2,010 to 4,722 s each on 16 vCPUs (AMD EPYC, Intel Xeon).", "r²SCAN+rVV10 force constants in VASP, 4 runs (100 to 101 atoms): 665 to 822 s each on 16 vCPUs (AMD EPYC).", "r²SCAN+rVV10 elastic constants in VASP, 6 runs (100 to 101 atoms): 840 to 1,955 s each on 16 vCPUs (AMD EPYC, Intel Xeon).", "HSE06 levels in VASP, 4 runs (100 to 101 atoms): 329 to 387 s each on 16 vCPUs (AMD EPYC).", "r²SCAN optical spectrum in VASP, 4 runs (100 to 101 atoms): 619 to 2,198 s each on 16 vCPUs (AMD EPYC, Intel Xeon)."]}